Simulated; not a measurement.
{"formula": "Y2Au5Al3", "space_group": "Cmc2_1", "property": "plasma frequency and Fermi velocity", "method": {"name": "r²SCAN", "program": "The DFT code and BoltzTraP2 26.3.1", "known_error": "In our tests on 28 metals, its plasma frequencies missed the measured ones by 13% in the median and were mostly too high, most of all in the magnets Fe and FeSn, at 1.7 and 2.6 times the measured."}, "notes": ["BoltzTraP2 interpolated the bands from 704 irreducible k-points. The sums over the Fermi surface are at 300 K, without spin–orbit coupling. The plasma frequency is Drude's, unscreened. All electrons are taken to have one mean free path λ, which isn't calculated. Correlations that make electrons heavier are left out."], "caution": "The crystal's structure or ground state is in some doubt; see the notes after the results.", "structure": {"cell": {"a": 4.439, "b": 24.645, "c": 7.014}, "sites": [["Y", "4a", 0, 0.0185, 0], ["Y", "4a", 0, 0.3231, 0.0093], ["Au", "4a", 0, 0.1074, 0.3031], ["Au", "4a", 0, 0.1985, 0.8244], ["Au", "4a", 0, 0.2191, 0.2381], ["Au", "4a", 0, 0.3811, 0.5069], ["Au", "4a", 0, 0.4528, 0.1937], ["Al", "4a", 0, 0.1025, 0.679], ["Al", "4a", 0, 0.2763, 0.539], ["Al", "4a", 0, 0.4452, 0.8104]], "relaxed_in": "r²SCAN", "starting_structure": "a calculated one from the Alexandria database"}, "values": {"plasma_frequency_eV": 3.26, "rms_fermi_velocity_1e5_m_per_s": 4.42, "resistivity_times_mean_free_path_1e-16_ohm_m2": 21.8, "lowest_plasma_frequency_eV": 2.18, "highest_plasma_frequency_eV": 4.08, "resistivity_times_mean_free_path_along_best_axis_1e-16_ohm_m2": 13.9, "resistivity_times_mean_free_path_along_worst_axis_1e-16_ohm_m2": 47.2}, "ground_state": {"method": "r²SCAN", "program": "dft", "energy_above_hull_meV_per_atom": 59, "magnetic_order": "none"}, "notes_on_the_results": {"notes": ["The plasma frequency is 4.08 eV along a, 3.23 along c and 2.18 along b, with a root mean square of 3.26. On their own k-mesh, these sums have 0.40 states per eV and atom at the Fermi level.", "The resistivity times λ is 13.9 × 10⁻¹⁶ Ω m² along a, 22.6 along c and 47.2 along b, with a harmonic mean of 21.8.", "The remaining notes are on the crystal's structure and ground state.", "Started from a learned potential's guess instead, DFT relaxes the crystal into another form, with space group Cmc2_1 and 19.28 Å³ per atom, which is 6 meV per atom lower, and which the energy above the hull doesn't count."]}, "run_times": {"this_property": ["r²SCAN single point with band energies, 8 runs (20 atoms, 120 k-points): from 27 s (bands at 62 k-points) to 2.5 min (bands at 352 k-points) on 16 vCPUs, summing to 11 min.", "BoltzTraP2, band interpolation and Boltzmann transport, 4 runs (20 atoms): from 3 s (12 bands, 108 irreducible k-points) to 7 s (14 bands, 704 irreducible k-points) on 4 vCPUs (Intel Xeon), summing to 18 s.", "Together these used 2.9 vCPU-hours."]}}